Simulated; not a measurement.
{"formula": "Ti4VS8", "space_group": "R-3m", "property": "electric field gradients and quadrupole couplings", "method": {"name": "r²SCAN", "program": "dft", "known_error": "In our tests on 74 crystals, none a known magnet or with a U, 83 quadrupole couplings lay typically 10% from the measured ones, but small ones can be far off, and in four salts with nearly degenerate d orbitals Fe's Mössbauer splittings were mostly 1.6 to 3 times too large."}, "notes": ["The gradients are for atoms at rest. Vzz is the tensor's principal value of largest size. A coupling is the size of eQVzz/h, for the isotope's tabulated quadrupole moment Q (Stone, IAEA, INDC(NDS)-0833, 2021). A site's number counts its element's sites in the structure's order.", "The gradients are those of the magnetic state, whose order, uneven filling of the orbitals or slight distortion can give a site a gradient or an asymmetry that the structure's symmetry forbids. Where it makes a site's atoms differ, the largest is given. An NQR line leaves out the hyperfine field of that order, which would split it.", "The remaining notes are on the crystal's structure and ground state.", "Without a U, r²SCAN can turn an insulating sulfide or selenide with moments into a metal, as r²SCAN did GaV₄S₈ in our tests, though most such metals had no gap in HSE06 either.", "r²SCAN can give a metal moments that are too large, or that the real one lacks, and can choose the wrong order."], "structure": {"cell": {"a": 6.876, "c": 17.48}, "sites": [["Ti", "3a", 0, 0, 0], ["Ti", "9e", 0.5, 0, 0], ["V", "3b", 0, 0, 0.5], ["S", "6c", 0, 0, 0.2542], ["S", "18h", 0.1664, 0.8336, 0.0823]], "relaxed_in": "r²SCAN", "starting_structure": "a calculated one from the Alexandria database"}, "values": {"sites": {"Ti1": {"Vzz_1e21_V_per_m2": -2.13, "asymmetry": 0.0, "isotope": "49Ti", "quadrupole_coupling_size_MHz": 12.7, "highest_NQR_line_MHz": 2.73}, "Ti2": {"Vzz_1e21_V_per_m2": -1.7, "asymmetry": 0.14, "isotope": "49Ti", "quadrupole_coupling_size_MHz": 10.2, "highest_NQR_line_MHz": 2.18}, "V": {"Vzz_1e21_V_per_m2": 1.0, "asymmetry": 0.0, "Vzz_axis": "along c", "isotope": "51V", "quadrupole_coupling_size_MHz": 1.26, "highest_NQR_line_MHz": 0.27}, "S1": {"Vzz_1e21_V_per_m2": -1.18, "asymmetry": 0.0, "isotope": "33S", "quadrupole_coupling_size_MHz": 1.99, "highest_NQR_line_MHz": 0.993}, "S2": {"Vzz_1e21_V_per_m2": 1.69, "asymmetry": 0.7, "isotope": "33S", "quadrupole_coupling_size_MHz": 2.83, "highest_NQR_line_MHz": 1.52}}}, "ground_state": {"method": "r²SCAN", "program": "dft", "energy_above_hull_meV_per_atom": 38, "magnetic_order": "ferrimagnetic"}, "notes_on_the_results": {"notes": ["By Löwdin's projections, V's d orbitals hold 3.76 electrons, and dxy + dx²−y² − (dxz + dyz)/2 − dz² is +0.06, with z along the axis of Vzz. These counts move charge from anions to cations, so they compare only between sites with like neighbours, and to about 0.03 electron. A positive imbalance makes Vzz more positive, but uneven p orbitals, which aren't counted, often outweigh it.", "At Ti1, Ti2, S1 and S2, a coarser mesh of k-points may change the gradient by up to a quarter, or by 0.04 × 10²¹ V/m² where it is small.", "The remaining notes are on the crystal's structure and ground state.", "The crystal lies 38 meV per atom above another structure of this formula, one built by analogy with a form of FeTi₄S₈, in space group C2/m."]}, "run_times": {"this_property": ["r²SCAN single point with electric field gradients, 2 runs (13 atoms, spin-polarised): 18 s (7×7×7 k-mesh) and 44 s (1,024 k-points) on 16 vCPUs (AMD EPYC).", "r²SCAN single point (13 atoms, 7×7×7 k-mesh, spin-polarised): 24 s on 16 vCPUs (AMD EPYC).", "Together these used 23 vCPU-minutes."]}}